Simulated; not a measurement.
{"formula": "Na2Hf2SnSe6", "space_group": "C2/m", "property": "Mössbauer parameters", "of": {"nucleus": "119Sn"}, "method": {"name": "r²SCAN+rVV10", "program": "dft", "known_error": "In our tests its isomer shifts missed 27 measured ones by 0.12 mm/s on average, and its splittings were typically a quarter off, and too large for tin(II)."}, "notes": ["The parameters are for atoms at rest. Velocities are for the γ ray of 23.87 keV. The splitting has the sign of eQVzz, for the excited level's tabulated quadrupole moment Q of −132 mb (Stone, IAEA, INDC(NDS)-0833, 2021).", "The isomer shift is against CaSnO₃ or SnO₂, from the density at the nucleus by a straight line that is fitted to the measured shifts of 27 sites. How well it ranks similar crystals hasn't been tested.", "Spin–orbit coupling is left out, which can move the gradients at and beside Hf and Sn. In our tests it moved some heavy elements' by next to nothing, and Bi's in Bi₂Se₃ by over half.", "The remaining notes are on the crystal's structure and ground state.", "The gap in r²SCAN+rVV10 is typically 20 to 30% too narrow, by our tests."], "structure": {"cell": {"a": 6.851, "b": 12.032, "c": 7.135, "beta": 107.7}, "sites": [["Na", "4g", 0, 0.1559, 0], ["Hf", "4h", 0, 0.3332, 0.5], ["Sn", "2c", 0, 0, 0.5], ["Se", "4i", 0.2937, 0, 0.2726], ["Se", "8j", 0.2494, 0.1805, 0.7241]], "relaxed_in": "r²SCAN+rVV10", "starting_structure": "a calculated one from the Alexandria database"}, "values": {"sites": {"Sn": {"isomer_shift_mm_per_s": 3.82, "quadrupole_splitting_mm_per_s": 0.24, "Vzz_1e21_V_per_m2": -2.91, "asymmetry": 0.23, "Vzz_axis": "at 75° to its shortest bond (to Se)"}}}, "ground_state": {"method": "r²SCAN+rVV10", "program": "dft", "energy_above_hull_meV_per_atom": 19, "magnetic_order": "none"}, "notes_on_the_results": {"notes": ["By Löwdin's projections, Sn's valence shell holds 1.89 s and 1.72 p electrons, of which the p orbital along the axis of Vzz holds 0.61 electrons, and the two across it 0.56 each on average. These counts move charge from anions to cations, so they compare only between sites with like neighbours, and to about 0.03 electron. In our tests an imbalance of under 0.2 electron followed the gradient poorly. In a few test crystals an s electron was worth about +3.6 mm/s of shift, and a p electron −0.4."]}, "run_times": {"this_property": ["r²SCAN+rVV10 single point with electric field gradients (11 atoms, 160 k-points): 13 s on 16 vCPUs (Intel Xeon).", "r²SCAN+rVV10 single point (11 atoms, 160 k-points): 18 s on 16 vCPUs (Intel Xeon).", "Together these used 8.3 vCPU-minutes."]}}